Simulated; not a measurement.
{"formula": "Rb3DyBi2Te6", "space_group": "C2/m", "property": "refractive index and optical absorption", "method": {"name": "r²SCAN+rVV10 by independent particles, moved to HSE06's gap, without excitons, local fields, phonons or spin–orbit coupling", "program": "our DFT code", "known_error": "We have no test with 4f electrons held in the core, and in our tests on 54 other crystals with direct gaps over 1.2 eV, it missed the refractive index measured below the gap by 3% on average."}, "notes": ["The onsets share the error of HSE06's gap. In our tests on 56 compounds of Tl, Pb or Bi, HSE06 without spin–orbit coupling missed the measured gap by 0.5 eV on average, and was usually too wide.", "Coordinates of k are in the reciprocal axes of the conventional cell.", "The remaining notes are on the crystal's structure and ground state.", "Dy is calculated as trivalent, with its 4f electrons held in the core, so their moment and levels are left out. Its PAW file is pslibrary's, regenerated with an added f projector that was set by agreement with VASP.", "Without spin–orbit coupling, the gap in r²SCAN+rVV10 of a compound of Pb, Bi or Po can be far wider than the real one, as it is in PbTe and Bi₂Te₃."], "values": {"refractive_index_at_long_wavelengths": 2.98, "electronic_permittivity": 8.88, "refractive_index_at_589_nm": 3.7, "refractive_index_at_589_nm_by_polarisation": {"perpendicular to the ab plane": 3.14, "along a": 3.95, "along b": 3.96}, "birefringence_at_long_wavelengths": 0.346, "birefringence_at_589_nm": 0.817, "abbe_number": null, "onset_of_direct_absorption_at_1_per_μm_eV": 2.45, "onset_above_band_gap_eV": 0.2, "onset_of_direct_absorption_at_10_per_μm_eV": 2.51, "direct_absorption_at_589_nm_per_μm": 0, "efficiency_of_an_ideal_solar_cell_0.5_μm_thick_by_direct_absorption_percent": 12.4}, "structure": {"cell": {"a": 7.874, "b": 13.637, "c": 8.839, "beta": 107.26}, "sites": [["Rb", "2a", 0, 0, 0], ["Rb", "4g", 0, 0.331, 0], ["Dy", "2d", 0, 0.5, 0.5], ["Bi", "4h", 0, 0.1664, 0.5], ["Te", "4i", 0.2396, 0, 0.7041], ["Te", "8j", 0.2319, 0.3357, 0.7031]], "relaxed_in": "r²SCAN+rVV10", "starting_structure": "a calculated one from the Alexandria database"}, "ground_state": {"method": "r²SCAN+rVV10", "program": "our DFT code", "energy_above_hull_meV_per_atom": 3, "magnetic_order_without_4f_moments": "none"}, "notes_on_the_results": {"notes": ["Every transition is moved up by 0.23 eV, which makes the least direct gap 2.39 eV, as in HSE06. The band gap in HSE06 is 2.25 eV, and without phonons nothing is absorbed between the two.", "The transition across r²SCAN+rVV10's least direct gap, at the zone-boundary point k = (0, 0, 0.5), is forbidden or nearly so: its Kane energy 2|p|²/m is under 0.01 eV. The first transition at that point whose mean Kane energy is 1 eV or more lies 0.30 eV higher.", "The polarisations' onsets lie close together: their spread, from where one reaches 1 per μm to where all do, is 0.08 eV.", "Up to 9 eV, the mean ε₂, smoothed by 0.1 eV, has peaks of 16 at 3.0 eV and 6.5 at 5.7 eV.", "The mean index rises by 1.9652 from 656 to 486 nm, for an Abbe number of 1.4, which doesn't count, since the crystal absorbs at or near those wavelengths.", "Sunlight (AM1.5G) offers 9.7 mA/cm² above the band gap of 2.25 eV, of which a film 500 nm thick on a mirror, with no reflection at its front, absorbs 6.9 by direct transitions. With only the radiative loss of a perfect absorber with that gap, a film's efficiency would be 12.4%.", "With Bi, spin–orbit coupling could lower the edge by anything from almost nothing to about 1.2 eV, and no value from this spectrum is corrected for that. If p, d or f levels of Bi and Te form a band edge, spin–orbit coupling mixes them, which can brighten a weak or forbidden transition, though not one that parity forbids. The 4f electrons of Dy are held in the core, so every transition from or to them is missing, and the real crystal can absorb light below these onsets."]}, "run_times": {"this_property": ["Our DFT code, HSE06 single point with band energies (12 atoms, 3×3×3 k-mesh, bands at 8 k-points): 4.5 min on 16 vCPUs (Intel Xeon).", "Our DFT code, r²SCAN+rVV10 single point with independent-particle optics (12 atoms, 36 k-points, 164 bands, k·p interpolation between the k-points): 2.1 min on 4 vCPUs (Intel Xeon).", "Our DFT code, r²SCAN+rVV10 single point with independent-particle optics (12 atoms, 36 k-points, 1 k-point for the optics, 31 empty bands): 70 s on 4 vCPUs (Intel Xeon).", "Together these used 85 vCPU-minutes."]}}